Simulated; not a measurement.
{"formula": "AlCl2F", "space_group": "Immm", "property": "spin–orbit splittings at the band edges", "method": {"name": "r²SCAN with spin–orbit coupling", "program": "dft", "known_error": "In our tests on 11 semiconductors with no atom heavier than tellurium, r²SCAN's split-off energies were typically 5% under the measured ones (in Carrier and Wei, arXiv:cond-mat/0403409), while its gaps are usually too narrow, and its spin splittings have had only one test against measurement (Sakano et al., arXiv:1205.3005)."}, "notes": ["The bands, and so the gap, were made self-consistent with spin–orbit coupling, with no atom moved.", "The crystal has an inversion, which with time reversal keeps every level twofold, so no band's spins are split.", "Coordinates of k are in the reciprocal axes of the conventional cell.", "The remaining notes are on the crystal's structure and ground state.", "The gap of a halide in r²SCAN+rVV10 is typically 25 to 35% too narrow, by our tests."], "structure": {"cell": {"a": 3.335, "b": 3.627, "c": 11.883}, "sites": [["Al", "2a", 0, 0, 0], ["Cl", "4j", 0.5, 0, 0.1351], ["F", "2d", 0.5, 0, 0.5]], "relaxed_in": "r²SCAN+rVV10", "starting_structure": "a calculated one, made by putting other elements into a structure from the Materials Project or the Crystallography Open Database and relaxing it with the learned potential PET-OMat"}, "values": {"r²SCAN_gap_without_the_coupling_eV": 6.12, "r²SCAN_gap_with_the_coupling_eV": 6.12, "valence_top_at": "near k = (0.45, 0, 1)", "conduction_bottom_at": "near k = (0.45, 0, 1)", "valence_spin_splitting_meV": 0, "valence_spin_splitting_coefficient_α_eV_Å": 0, "conduction_spin_splitting_meV": 0, "conduction_spin_splitting_coefficient_α_eV_Å": 0}, "ground_state": {"method": "r²SCAN+rVV10", "program": "dft", "energy_above_hull_meV_per_atom": 22, "magnetic_order": "none"}, "notes_on_the_results": {"notes": ["Without the coupling, neither edge is a threefold level that lies clear of the other bands, so no split-off energy is given."]}, "run_times": {"this_property": ["r²SCAN single point, 2 runs (4 atoms): 4 s (147 k-points) and 7 s (576 k-points) on 4 vCPUs (AMD EPYC).", "r²SCAN single point with band energies, 2 runs (4 atoms, 147 k-points): 5 s (bands at 25 k-points) and 8 s (bands at 145 k-points) on 4 vCPUs (AMD EPYC).", "r²SCAN+SOC single point with band energies (4 atoms, 147 k-points, with a search for the band edges over many further k-points): 16 s on 4 vCPUs (AMD EPYC).", "Together these used 2.7 vCPU-minutes."]}}